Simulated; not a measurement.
{"formula": "LaRu2SiC", "space_group": "Cmcm", "property": "Mössbauer parameters", "of": {"nucleus": "99Ru"}, "method": {"name": "r²SCAN", "program": "dft", "known_error": "In our tests its isomer shifts missed 11 measured ones by 0.06 mm/s on average, of a range of 1.9."}, "notes": ["The parameters are for atoms at rest. Velocities are for the γ ray of 89.4 keV. The coupling is eQVzz, for the excited level's tabulated quadrupole moment Q of +231 mb (Stone, IAEA, INDC(NDS)-0833, 2021).", "The isomer shift is against Ru metal, from the density at the nucleus by a straight line that is fitted to the measured shifts of 11 sites. Four of those are complex ions, which we calculated in salts of our own choice. We haven't compared this nucleus's calculated couplings with measured ones."], "structure": {"cell": {"a": 4.01, "b": 11.13, "c": 7.195}, "sites": [["La", "4c", 0, 0.4472, 0.25], ["Ru", "8f", 0, 0.1644, 0.0589], ["Si", "4c", 0, 0.7271, 0.25], ["C", "4a", 0, 0, 0]], "relaxed_in": "r²SCAN", "starting_structure": "a calculated one from the Alexandria database"}, "values": {"sites": {"Ru": {"isomer_shift_mm_per_s": -0.16, "quadrupole_coupling_mm_per_s": -0.56, "Vzz_1e21_V_per_m2": -7.2, "asymmetry": 0.52, "Vzz_axis": "at 81° to its shortest bond (to C)"}}}, "ground_state": {"method": "r²SCAN", "program": "dft", "energy_above_hull_meV_per_atom": 0, "magnetic_order": "none"}, "notes_on_the_results": {"notes": ["By Löwdin's projections, Ru's d orbitals hold 7.26 electrons, and dxy + dx²−y² − (dxz + dyz)/2 − dz² is −0.14, with z along the axis of Vzz. These counts move charge from anions to cations, so they compare only between sites with like neighbours, and to about 0.03 electron. A positive imbalance makes Vzz more positive, but uneven p orbitals, which aren't counted, often outweigh it."]}, "run_times": {"this_property": ["r²SCAN single point with electric field gradients, 2 runs (10 atoms): 13 s (1,152 k-points) and 22 s (2,400 k-points) on 16 vCPUs (AMD EPYC).", "r²SCAN single point (10 atoms, 540 k-points): 29 s on 4 vCPUs (AMD EPYC).", "Together these used 11 vCPU-minutes."]}}